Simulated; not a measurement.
{"formula": "Au2PtAl", "space_group": "P4mm", "property": "electric field gradients and quadrupole couplings", "method": {"name": "r²SCAN", "program": "dft", "known_error": "These runs use's own PAW data, which differ from the ground state's."}, "notes": ["The gradients are for atoms at rest. Vzz is the tensor's principal value of largest size. A coupling is the size of eQVzz/h, for the isotope's tabulated quadrupole moment Q (Stone, IAEA, INDC(NDS)-0833, 2021). A site's number counts its element's sites in the structure's order.", "Spin–orbit coupling is left out, which can move the gradients at and beside Au and Pt. In our tests it moved some heavy elements' by next to nothing, and Bi's in Bi₂Se₃ by over half.", "We haven't compared a gradient at Pt with measurement, so the known error doesn't cover it."], "caution": "Some of these results are doubtful; see the notes after them.", "structure": {"cell": {"a": 2.94, "c": 7.42}, "sites": [["Au", "1a", 0, 0, 0], ["Au", "1b", 0.5, 0.5, 0.2839], ["Pt", "1a", 0, 0, 0.5637], ["Al", "1b", 0.5, 0.5, 0.7628]], "relaxed_in": "r²SCAN", "starting_structure": "a calculated one from the Alexandria database"}, "values": {"sites": {"Au1": {"Vzz_1e21_V_per_m2": 3.21, "asymmetry": 0.0, "Vzz_axis": "along c", "isotope": "197Au", "quadrupole_coupling_size_MHz": 42.4, "highest_NQR_line_MHz": 21.2}, "Au2": {"Vzz_1e21_V_per_m2": 1.24, "asymmetry": 0.0, "Vzz_axis": "along c", "isotope": "197Au", "quadrupole_coupling_size_MHz": 16.4, "highest_NQR_line_MHz": 8.21}, "Pt": {"Vzz_1e21_V_per_m2": 7.09, "asymmetry": 0.0}, "Al": {"Vzz_1e21_V_per_m2": -0.07, "asymmetry": 0.0, "isotope": "27Al", "quadrupole_coupling_size_MHz": 0.234, "highest_NQR_line_MHz": 0.07}}}, "ground_state": {"method": "r²SCAN", "program": "dft", "energy_above_hull_meV_per_atom": 114, "magnetic_order": "none"}, "notes_on_the_results": {"notes": ["At Au2, a coarser mesh of k-points changes the gradient by 9%.", "By Löwdin's projections in the DFT code, Au1's d orbitals hold 9.66 electrons, and dxy + dx²−y² − (dxz + dyz)/2 − dz² is 0.00, with z along the axis of Vzz; Au2's d orbitals hold 9.77 electrons, and dxy + dx²−y² − (dxz + dyz)/2 − dz² is +0.02, with z along the axis of Vzz. These counts move charge from anions to cations, so they compare only between sites with like neighbours, and to about 0.03 electron. A positive imbalance makes Vzz more positive, but uneven p orbitals, which aren't counted, often outweigh it.", "The gradient at Pt is what is left of large parts that cancel.", "The gradient at Au1 and Au2 is less sure than the known error says. Those of linear gold(I) were 11 to 38% too small, and those of square-planar gold(III) up to 1.9 mm/s off, most of all where the measured one is near zero.", "At Pt and Al, a coarser mesh of k-points may change the gradient by up to a quarter, or by 0.04 × 10²¹ V/m² where it is small.", "The remaining notes are on the crystal's structure and ground state.", "The crystal's relaxation began in space group Pmm2 with 4 atoms in the primitive cell, and ended within 0.03 Å of the higher symmetry of space group P4mm."]}, "run_times": {"this_property": ["r²SCAN single point with electric field gradients (4 atoms, 15,680 k-points): 80 s on 4 vCPUs (Intel Xeon).", "r²SCAN single point with electric field gradients on a coarser k-mesh as a check (4 atoms, 6,174 k-points): 92 s on 4 vCPUs (Intel Xeon).", "r²SCAN single point (4 atoms, 3,072 k-points): 53 s on 4 vCPUs (Intel Xeon).", "Together these used 15 vCPU-minutes."]}}